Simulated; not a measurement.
{"formula": "Pd3Au3InAl2", "space_group": "P-62m", "property": "relaxed structure and formation energy", "method": {"name": "r²SCAN", "program": "dft", "known_error": "On alloys and other crystals with few anions or none in our tests, it missed measured formation enthalpies by 0.05 eV per atom and volumes by 1.5% on average. Its competing phases and elements may have used any of our builds. Put on one zero, their energies agreed within 0.13 meV per atom in nine of ten, but about one magnetic run in fifty ended in another state."}, "notes": ["A learned potential took the relaxation's first steps, and DFT finished it. No distortion of lower symmetry was looked for, except any that an order of spins or orbitals brings, so the crystal may be unstable against one.", "The values with spin–orbit coupling rest on a further run, with no atom moved. All the others leave it out.", "The hull is built from a list of measured and predicted phases of these elements, in the same method. Most of those were relaxed by a learned potential and then loosely by DFT, which in a few left the potential's cell as it was.", "In our tests the cohesive energies of 22 transition metals missed by 0.4 eV per atom on average, and a compound carries its elements' errors in proportion.", "The states at the Fermi level are averaged over about 0.1 eV.", "The formation energy is relative to fcc Pd (ferromagnetic in r²SCAN, unlike the real metal; the moments lower that metal by about 10 meV per Pd atom), fcc Au, tetragonal In and fcc Al.", "Our list of phases has no other structure of this formula, so none was compared."], "values": {"formation_energy_eV_per_atom": -0.476, "energy_above_hull_meV_per_atom": 81, "cohesive_energy_eV_per_atom": 4.05, "band_gap_eV": 0.0, "states_at_fermi_level_per_eV_per_atom": 0.21, "unenhanced_sommerfeld_coefficient_mJ_per_K2_per_mol_of_atoms": 0.5, "density_g_per_cm3": 12.16, "volume_Å3_per_atom": 16.37, "magnetic_order": "none", "formation_energy_with_spin_orbit_eV_per_atom": -0.484, "band_gap_with_spin_orbit_eV": 0.0, "states_at_fermi_level_with_spin_orbit_per_eV_per_atom": 0.22, "dimensions_of_bonding": 3, "is_polar": false, "nearest_neighbours_Å": {"Au–Al": 2.54, "Pd–In": 2.76}, "neighbours": {"Pd": "1 In at 2.76 Å, 4 Al at 2.80 Å, 6 Au (2 at 2.80 and 4 at 3.00 Å) and 2 Pd at 3.13 Å", "Au": "2 Al at 2.54 Å, 2 In at 2.77 Å, 6 Pd (2 at 2.80 and 4 at 3.00 Å) and 2 Au at 3.13 Å [anticuboctahedron]", "In": "3 Pd at 2.76 Å, 6 Au at 2.77 Å and 2 In at 3.13 Å", "Al": "3 Au at 2.54 Å, 6 Pd at 2.80 Å and 2 Al at 3.13 Å"}, "lowest_mixture_of_other_formulas": [{"formula": "Pd3AuAl2", "space_group": "P2_1/m", "share_of_atoms": 0.667, "formation_energy_eV_per_atom": -0.741, "structure_is_by_analogy": true}, {"formula": "Au10In3", "space_group": "P6_3/m", "share_of_atoms": 0.206, "formation_energy_eV_per_atom": -0.131, "structure_is_from": "the Materials Project"}, {"formula": "AuIn", "space_group": "Cmcm", "share_of_atoms": 0.127, "formation_energy_eV_per_atom": -0.28, "structure_is_from": "our own calculations"}], "energy_above_that_mixture_meV_per_atom": 81}, "structure": {"cell": {"a": 7.368, "c": 3.133}, "sites": [["Pd", "3f", 0.3748, 0, 0], ["Au", "3g", 0.6896, 0, 0.5], ["In", "1a", 0, 0, 0], ["Al", "2d", "1/3", "2/3", 0.5]], "relaxed_in": "r²SCAN", "before_relaxation": {"source": "a calculated one from the Alexandria database", "space_group": "P-62m", "cell": {"a": 7.397, "c": 3.204}, "sites": [["Pd", "3f", 0.3769, 0, 0], ["Au", "3g", 0.6911, 0, 0.5], ["In", "1a", 0, 0, 0], ["Al", "2d", "1/3", "2/3", 0.5]]}}, "notes_on_the_results": {"notes": ["No lower state came from starting with parallel spins."]}, "run_times": {"relaxation_and_ground_state": ["The learned potential PET-MAD, first guess at the structure, which DFT may not use (9 atoms): 10 s on 4 vCPUs (AMD EPYC).", "r²SCAN single point, 5 runs (9 atoms): from 13 s (275 k-points, light settings) to 26 s (784 k-points) on 4 vCPUs (Intel Xeon), summing to 94 s.", "r²SCAN relaxation (9 atoms, 300 k-points, 5 steps): 24 s on 4 vCPUs (Intel Xeon).", "r²SCAN relaxation (9 atoms, 784 k-points, 6 steps): 16 s on 16 vCPUs (Intel Xeon).", "r²SCAN single point with band energies (9 atoms, 351 k-points, bands at 152 k-points): 10 s on 16 vCPUs (AMD EPYC).", "r²SCAN single point with density of states (9 atoms, 144 k-points, 1,152-point k-mesh for the density of states): 27 s on 4 vCPUs (Intel Xeon).", "r²SCAN+SOC single point with density of states (9 atoms, 144 k-points, 1,152-point k-mesh for the density of states): 37 s on 16 vCPUs (Intel Xeon).", "Together these used 27 vCPU-minutes."]}}